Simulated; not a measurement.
{"formula": "Na", "space_group": "Im-3m", "property": "relaxed structure and ground state", "method": {"name": "rev-vdW-DF2", "program": "VASP 6.6.1", "in_general": "The crystal is relaxed with density functional theory in VASP, a plane-wave PAW code, using rev-vdW-DF2, a nonlocal van der Waals functional, with spin. DFT starts from a learned potential's guess (PET-MAD or PET-OMat) where that lies near the starting structure, and from the starting structure too where the guess goes far. A few collinear magnetic orders are tried wherever a moment survives, and the relaxation keeps the starting symmetry unless such an order lowers it. All this is at 0 K, for perfectly ordered crystals, without zero-point energy, spin–orbit coupling or a Hubbard U. VASP gives the energies, forces and stresses, and our own optimiser moves the atoms and the cell, with the stress corrected for the finite cutoff."}, "values": {"volume_Å3_per_atom": 36.28, "density_g_per_cm3": 1.05, "formation_energy_eV_per_atom": 0.0, "band_gap_eV": 0.0, "magnetic_order": "none"}, "structure": {"cell": {"a": 4.171}, "sites": [["Na", "2a", 0, 0, 0]], "relaxed_in": "rev-vdW-DF2", "starting_structure": "a measured one from the Crystallography Open Database", "before_relaxation": {"space_group": "Im-3m", "cell": {"a": 4.235}, "sites": [["Na", "2a", 0, 0, 0]]}}, "measured": ["Measured at 78 K: a = 4.235 Å (Barrett, Acta Crystallographica, 1956; COD 9011002). The relaxed volume is 4.5% smaller."], "notes_on_the_results": {"notes": ["Relaxed Na: space group Im-3m, 1 atom in the primitive cell, 36.28 Å³ per atom, 1.05 g/cm³", "Neighbours: Na has 14 Na (8 at 3.61 and 6 at 4.17 Å).", "Formation energy: 0.000 eV per atom, from bcc Na (space group Im-3m).", "Magnetism: no moments survive from a start with parallel spins. The first, coarse run had moments, which died in the relaxation.", "Band gap (rev-vdW-DF2): none, so it is a metal. The density of states at the Fermi level, averaged over about 0.1 eV, is 0.46 per eV per atom."]}, "run_times": {"this_calculation": ["VASP, rev-vdW-DF2 single point (1 atom, 5×5×5 k-mesh, spin-polarised, light settings): 7 s on 16 vCPUs (AMD EPYC).", "The learned potential PET-OMat, finite-difference Hessian to precondition DFT's relaxation, 3 runs (1 atom): 9 s each on 4 vCPUs (Intel Xeon), summing to 27 s.", "VASP, rev-vdW-DF2 relaxation, 3 runs (1 atom): from 34 s (11×11×11 k-mesh, spin-polarised, 3 steps) to 47 s (15×15×15 k-mesh, 5 steps) on 16 vCPUs, summing to 2.0 min.", "VASP, rev-vdW-DF2 single point with band energies (1 atom, 11×11×11 k-mesh, bands at 132 k-points): 10 s on 16 vCPUs (AMD EPYC).", "Together these used 38 vCPU-minutes."]}}